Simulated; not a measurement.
{"material": "rutile TiO₂ with 1 Te for Ti in 16 formula units, stress-free", "wanted": "its permittivity, soft modes and gap, as a capacitor's dielectric", "series": ["rutile TiO₂ with 1 M for Ti in 16 formula units, stress-free: M changes", "rutile TiO₂ with n times 1 Te for Ti, in the lowest arrangement found, stress-free: the share changes", "rutile TiO₂ with n times 1 Te for Ti, with its cations in a quasi-random order, stress-free: the share changes"], "method": "Plane-wave PAW DFT in VASP 6.6.1 (a patched build, r10), at 0 K and without spin, in a neutral periodic cell, Ti₁₅TeO₃₂. It has a cutoff of 600 eV, mostly the GW potentials, a correction for Pulay stress, and 8 k-points, moved a quarter of a step off Γ. The learned potential PET-MAD searched for distortions from 34 shaken starts, and PBEsol relaxed its lowest minimum. Each functional relaxed the atoms and the lattice itself, and went on downhill wherever a vibration at Γ was unstable, alone or with a strain, whose stiffness was taken from the learned potential. So only distortions with this cell's period were tried. Force constants are by central differences: along all 141 directions in PBEsol, and along the soft and polar ones (27 in r²SCAN+rVV10 and 26 in the LDA) in the others, with PBEsol's between the rest. Optical permittivities and Born charges are by perturbation theory, which VASP doesn't have for meta-GGAs. So each permittivity that is labelled r²SCAN+rVV10 has that functional's structure and forces, but PBEsol's optical part and Born charges on that structure. For fields of 1 MV/cm, the atoms are relaxed at fixed strain under the field's forces on their zero-field Born charges, with the symmetry that the field leaves. Gaps are on a finer mesh through Γ. A hybrid's is for the r²SCAN+rVV10 structure, as PBEsol's gap there plus the hybrid's change from it on a coarse mesh. The dielectric-dependent hybrid is PBE0 with its share of exact exchange set to 1 over PBEsol's mean optical permittivity there.", "definitions": "Permittivities are relative and at fixed strain, for one domain with classical ions at 0 K, and have no part from moving walls, hopping defects or carriers. a, b and c are the conventional axes of the ideal rutile structure, as this cell deforms them. Where it shears them, values along a, b and c are along the three perpendicular directions that lie nearest to them. A mean is a third of the trace. A numerical range is for every force constant being 0.1 eV/Å² stiffer or softer, and a permittivity is given as over a value where a direction that carries a dipole is too flat to resolve. The permittivity between two fields is the change in electric displacement over the change in field, each applied to the relaxed cell. An axis's soft mode is the lowest transverse vibration that gives at least a tenth of the ions' permittivity along it, or else the one that gives most. Where several give about a tenth, a slight change in the forces can change which that is. A negative frequency is an imaginary one. A polar distortion is one that allows a polarisation which the ions on their ideal sites wouldn't, and may be only a dopant's off-centring. Shifts are from the nearest ideal sites, less the anions' mean shift. Their polarisation has no part from the electrons, and includes that of the atoms that move around a dopant or vacancy, which isn't ferroelectricity. Space groups hold within 0.012 Å, and coordinations are Hoppe's effective ones. A cell's framework is the bonds of the cations on Ti's sites, up to 1.3 times each one's mean length. The cell counts as its phase while it keeps most of the ideal framework's bonds, gains few others, and keeps roughly its shape, so it may be tilted, distorted, or rebuilt around a dopant.", "known_errors": ["Against measurements, where the first method is judged by marks that were set beforehand. In these checks alone, a cell with any polar distortion counts as having a 1/ε of 0, since none of the measured crystals is ferroelectric.", "1/ε of rutile, anatase, SnO₂ and GeO₂ at room temperature, in r²SCAN+rVV10, PBEsol and the LDA: 7 values are off by a mean 27%, 31% and 21%, or with signs −23%, −31% and −19% (mark 20%). That misses.", "1/ε of rutile, titanates and BaZrO₃ under 50 K, in r²SCAN+rVV10, PBEsol and the LDA: 6 values are off by a mean 32%, 49% and 31%, or with signs −27%, −49% and −2.7% (mark 20%). That misses.", "1/ε between undoped oxides or their axes, in r²SCAN+rVV10, PBEsol and the LDA: 20 changes are off by 23%, 24% and 26% of their mean size (mark 50%); the sign is right in 20, 20 and 20 of 20 (mark 80%). That passes. Scored again afterwards, with each polar cell's own permittivity: 20 changes are off by 24%, 26% and 26% of their mean size; the sign is right in 20, 19 and 20 of 20.", "1/ε with doping or alloying, in rutile, perovskites and MgO, where Al in rutile has only a sign, in r²SCAN+rVV10, PBEsol and the LDA: 7 changes are off by 132%, 122% and 136% of their mean size (mark 50%); the sign is right in 8, 5 and 7 of 10 (mark 80%). That misses. Scored again afterwards, with each polar cell's own permittivity: 7 changes are off by 62%, 72% and 63% of their mean size; the sign is right in 8, 6 and 7 of 10.", "SrTiO₃'s permittivity between ±1 MV/cm at room temperature, from a fit that is probably extrapolated, and which of two directions in rutile a field lowers more, in r²SCAN+rVV10, PBEsol and the LDA: 1 value is off by 39%, 54% and 17%, or with signs 39%, 54% and 17% (mark 30%); the sign is right in 1, 1 and 1 of 1 (mark 100%). That misses.", "Undoped oxides' soft modes at room temperature, in r²SCAN+rVV10, PBEsol and the LDA: 11 values are off by a mean 17%, 27% and 15%, or with signs −14%, −27% and −9% (mark 15%). That misses.", "Undoped oxides' lattice constants at room temperature, in r²SCAN+rVV10, PBEsol and the LDA: 12 values are off by a mean 0.2%, 0.3% and 1.2%, or with signs −0.2%, −0.3% and −1.2% (mark 0.5%). That passes.", "Undoped oxides' optical permittivity, which for the first method is PBEsol's on its structure, in r²SCAN+rVV10, PBEsol and the LDA: 7 values are off by a mean 15%, 16% and 15%, or with signs 15%, 16% and 15% (mark 10%). That misses.", "Undoped oxides' gaps, mostly optical ones, in HSE06, the dielectric-dependent hybrid, r²SCAN+rVV10, PBEsol and the LDA: 18 values are off by a mean 8%, 6%, 29%, 42% and 40%, or with signs −2.6%, 3.0%, −29%, −42% and −40% (mark 10%); 11 changes are off by 38%, 20%, 38%, 48% and 43% of their mean size (mark 50%); the sign is right in 10, 11, 10, 9 and 10 of 11 (mark 80%). That passes.", "Undoped rutile TiO₂ is much too soft here. Its permittivity in r²SCAN+rVV10 is about 270 along a and 440 along c, against a measured 90 and 167 at room temperature, and 115 and 251 at 4 K (Samara and Peercy). So it probably turns polar too readily with strain or dopants. In PBEsol even the stress-free crystal distorts, by its vibration at (½, ½, ¼), which the real one doesn't.", "A ferroelectric cell's permittivity is that of one frozen domain. So a dopant or strain that makes it more polar can lower it here, and yet raise it at room temperature, by bringing the Curie point nearer. No such permittivity has a check against measurements.", "A finer k-mesh moved a soft mode's force constant by up to 0.1 eV/Å² in rutile, anatase and SrTiO₃, which is about 3% of a permittivity of 100, and 30% of one of 1,000. Equivalent axes can differ by as much. Four cases were repeated whole on finer meshes, which moved their gaps by under 1%.", "In the first 63 repeats in Quantum ESPRESSO, with other potentials, PBEsol's 1/ε differed by a median 3%. Soft crystals differed more: KTaO₃'s permittivity was about 330 here and 2,500 there, and BaO's 109 and 75.", "A doped cell is one arrangement, and not an average over them. So the arrangement, and the cell's shape, can decide the sign of a change, and of a trend with the share.", "The learned potential slightly favours polar forms. Of the first 135 cells that were searched again from another seed, two ended lower, by 1 and 4 meV per formula unit. "], "doubts": ["Some of these results are doubtful; see the notes after them."], "mean_static_permittivity": {"PBEsol": 530, "LDA": 460}, "principal_static_permittivities": {"PBEsol": [187, 620, 780], "LDA": [320, 355, 700]}, "optical_permittivity_along_a_b_c": {"PBEsol": [7.73, 7.73, 9.37], "LDA": [8.0, 8.0, 9.68]}, "along c (the most polarisable axis in PBEsol)": {"static_permittivity's_numerical_range": {"PBEsol": [448, 660], "LDA": [580, 940]}, "permittivity_between_fields_of_±1_MV_per_cm": {"PBEsol": 414, "LDA": 292}, "polarisation_gained_in_each_field_uC_per_cm2": {"PBEsol": [21.89, 51.17], "LDA": [25.78, 25.78]}, "energy_stored_in_each_field_J_per_cm3": {"PBEsol": [8.79, 9.09], "LDA": [9.91, 9.91]}}, "its_share_of_the_ions'_permittivity": {"PBEsol": [0.19, 0.19, 0.37], "LDA": [0.17, 0.17, 0.65]}, "the_cell's_lowest_and_highest_optical_vibration_per_cm": {"PBEsol": [23, 788]}, "gap_eV": {"PBEsol": 1.17, "LDA": 1.04, "HSE06": 2.19, "dielectric-dependent hybrid": 1.99}, "dielectric-dependent_hybrid's_share_of_exact_exchange": 0.12, "space_group": {"r²SCAN+rVV10": "Fmm2, with a polar distortion", "PBEsol": "Cm, with a polar distortion", "LDA": "Fmm2, barely polar"}, "a_b_c_A": {"PBEsol": [4.614, 4.614, 2.97], "LDA": [4.572, 4.572, 2.948]}, "angles_deg": {"PBEsol": [90.0, 90.0, 90.1], "LDA": [90.0, 90.0, 90.1]}, "volume_per_formula_unit_A3": {"PBEsol": 31.61, "LDA": 30.8}, "mean_polar_shift_of_Ti_along_a_b_c_A": {"PBEsol": [-0.015, -0.015, 0.042], "LDA": [-0.002, -0.002, 0.0]}, "polarisation_of_the_ions'_shifts_by_formal_charges_uC_per_cm2": {"PBEsol": 9.0, "LDA": 0.9}, "changes": {"from": "rutile TiO₂, stress-free", "1000 over the mean static permittivity": {"PBEsol": -0.2, "LDA": -1.9, "methods_agree_on_the_sign": "too close to tell", "note": "In r²SCAN+rVV10 this change is only an estimate, since a direction in this cell is too flat to resolve. With a force constant of 0.02 eV/Å² there, 1000 over that cell's permittivity is 1, but it could be from 0 to 1.7."}, "the permittivity between fields of ±1 MV/cm along the most polarisable axis": {"PBEsol": -1.0, "LDA": 20.0, "methods_agree_on_the_sign": "too close to tell"}, "the gap, in eV": {"PBEsol": -0.7, "LDA": -0.8, "HSE06": -1.21, "dielectric-dependent hybrid": -1.01, "methods_agree_on_the_sign": "yes"}}, "notes_on_the_results": {"doubts": ["In r²SCAN+rVV10 and the LDA a vibration that carries a dipole is so soft that the static permittivity along c (the most polarisable axis in PBEsol) is uncertain by more than 20%.", "The functionals differ more than twofold on the polarisation of its ions' shifts, so their static permittivities are for different states.", "In PBEsol a field of 1 MV/cm seems to switch the cell to another polarisation or form, which may even lie slightly lower, so the permittivity between the fields includes that jump, and may not be reversible.", "In r²SCAN+rVV10 and PBEsol the cell is polar, so its permittivity may be a frozen ferroelectric's, and far from that at room temperature.", "In r²SCAN+rVV10 a vibration is so flat that the space group, and the directions of any tilts or polarisation, aren't settled."]}, "run_times": ["a search with the learned potential PET-MAD, 4 runs (48 atoms): 131 to 196 s each on 16 vCPUs (AMD EPYC, Intel Xeon).", "PBEsol relaxation in VASP, 10 runs (48 atoms): 172 to 1,373 s each on 32 vCPUs (AMD EPYC, Intel Xeon).", "PBEsol forces on displaced atoms in VASP, 16 runs (48 atoms): 1,153 to 3,132 s each on 32 vCPUs (AMD EPYC, Intel Xeon).", "r²SCAN+rVV10 relaxation in VASP, 11 runs (48 atoms): 551 to 2,164 s each on 32 vCPUs (AMD EPYC, Intel Xeon).", "PBEsol permittivity and Born charges by perturbation theory in VASP, 3 runs (48 atoms): 2,344 to 4,716 s each on 32 vCPUs (AMD EPYC).", "r²SCAN+rVV10 forces on displaced atoms in VASP, 20 runs (48 atoms): 796 to 2,192 s each on 32 vCPUs (AMD EPYC, Intel Xeon).", "r²SCAN+rVV10 relaxation under constant forces in VASP, 3 runs (48 atoms): 1,871 to 2,790 s each on 32 vCPUs (AMD EPYC).", "r²SCAN+rVV10 levels on a fine mesh in VASP (48 atoms): 974 s on 32 vCPUs (Intel Xeon).", "PBEsol relaxation under constant forces in VASP, 5 runs (48 atoms): 409 to 1,235 s each on 32 vCPUs (AMD EPYC, Intel Xeon).", "PBEsol levels on a fine mesh in VASP, 5 runs (48 atoms): 664 to 1,363 s each on 32 vCPUs (AMD EPYC, Intel Xeon).", "LDA relaxation in VASP, 5 runs (48 atoms): 157 to 1,236 s each on 32 vCPUs (AMD EPYC, Intel Xeon).", "LDA forces on displaced atoms in VASP, 5 runs (48 atoms): 252 to 1,331 s each on 32 vCPUs (AMD EPYC, Intel Xeon).", "LDA permittivity and Born charges by perturbation theory in VASP (48 atoms): 2,377 s on 32 vCPUs (AMD EPYC).", "LDA relaxation under constant forces in VASP, 2 runs (48 atoms): 624 to 1,243 s each on 32 vCPUs (AMD EPYC).", "LDA levels on a fine mesh in VASP (48 atoms): 868 s on 32 vCPUs (Intel Xeon).", "HSE06 single point in VASP, 4 runs (48 atoms): 1,868 to 3,667 s each on 32 vCPUs (AMD EPYC).", "dielectric-dependent hybrid single point in VASP (48 atoms): 1,989 s on 32 vCPUs (AMD EPYC)."]}